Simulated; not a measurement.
{"formula": "Ba2In2O5", "space_group": "Pmm2", "property": "spin–orbit splittings at the band edges", "method": {"name": "r²SCAN with spin–orbit coupling", "program": "dft", "known_error": "In our tests on 11 semiconductors with no atom heavier than tellurium, r²SCAN's split-off energies were typically 5% under the measured ones (in Carrier and Wei, arXiv:cond-mat/0403409), while its gaps are usually too narrow, and its spin splittings have had only one test against measurement (Sakano et al., arXiv:1205.3005)."}, "notes": ["The bands, and so the gap, were made self-consistent with spin–orbit coupling, with no atom moved.", "Coordinates of k are in the reciprocal axes of the conventional cell.", "The remaining notes are on the crystal's structure and ground state.", "The gap of an oxide of Zn, Cd, In or tetravalent Sn in r²SCAN is often half the real one."], "caution": "The crystal's structure or ground state is in some doubt; see the notes after the results.", "structure": {"cell": {"a": 4.048, "b": 8.571, "c": 8.599}, "sites": [["Ba", "2g", 0, 0.2536, 0], ["Ba", "2g", 0, 0.2554, 0.4667], ["In", "1c", 0.5, 0, 0.2194], ["In", "1c", 0.5, 0, 0.7371], ["In", "1d", 0.5, 0.5, 0.2316], ["In", "1d", 0.5, 0.5, 0.727], ["O", "1a", 0, 0, 0.2854], ["O", "1a", 0, 0, 0.6585], ["O", "1b", 0, 0.5, 0.2115], ["O", "1c", 0.5, 0, 0.9774], ["O", "1d", 0.5, 0.5, 0.4883], ["O", "1d", 0.5, 0.5, 0.9646], ["O", "2h", 0.5, 0.2455, 0.2375], ["O", "2h", 0.5, 0.2547, 0.7204]], "relaxed_in": "r²SCAN", "starting_structure": "a calculated one from the Materials Project"}, "values": {"r²SCAN_gap_without_the_coupling_eV": 0.8, "r²SCAN_gap_with_the_coupling_eV": 0.8, "valence_top_at": "zone-boundary point k = (0.5, 0, 0.5)", "conduction_bottom_at": "Γ", "valence_spin_splitting_meV": 0, "valence_spin_splitting_coefficient_α_eV_Å": "under 0.05", "conduction_spin_splitting_meV": 0, "conduction_spin_splitting_coefficient_α_eV_Å": "under 0.05"}, "measured": ["Measured on Ba2In2O5 (Ima2): optical gap 2.94 eV (at an unstated temperature, by diffuse reflectance spectroscopy, on a polycrystal)."], "ground_state": {"method": "r²SCAN", "program": "dft", "energy_above_hull_meV_per_atom": 70, "magnetic_order": "none"}, "notes_on_the_results": {"notes": ["Without the coupling, neither edge is a threefold level that lies clear of the other bands, so no split-off energy is given.", "Spins at the valence edge: the band's two branches lie within 1 meV of each other. Near the zone-boundary point k = (0.5, 0, 0.5) they have no splitting that is linear in k, or one with a coefficient under 0.05 eV Å. The fit gives about 0.015, which is too small to be resolved here.", "Spins at the conduction edge: the band's two branches lie within 1 meV of each other. Near Γ they have no splitting that is linear in k, or one with a coefficient under 0.05 eV Å. The fit gives about 0.015, which is too small to be resolved here.", "The remaining notes are on the crystal's structure and ground state.", "The crystal's relaxation began in space group Aem2 with 36 atoms in the primitive cell, and ended within 0.03 Å of the higher symmetry of space group Pmm2.", "Another structure of this formula, one from the Materials Project in space group Ima2, lies 69 meV per atom below the crystal."]}, "run_times": {"this_property": ["r²SCAN+SOC single point with band energies (18 atoms, 60 k-points, with a search for the band edges over many further k-points): 76 s on 16 vCPUs (Intel Xeon)."]}}